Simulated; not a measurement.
{"material": "amorphous SiO₂/largely crystalline HfO₂ with an oxide layer of 75% Na and 25% Ga", "family": "dipole layers between amorphous silica and largely crystalline hafnia", "design": {"dopant": "Ga", "codopant": "Na", "share": 75}, "added_cations_1e14_per_cm2": {"Ga": 1.81, "Na": 5.44}, "method": "Learned potentials made this structure. NEP89 quenched the two films, and PET-MAD relaxed them, and then, with every mass set to 25 u, melted the middle of the stack at 5000 K, held it at 3200 K for 4.5 ps, cooled it to 1400 K in 9 ps and then to 100 K, and relaxed it. r²SCAN at 500 eV (PAW, Γ point, dipole correction) then relaxed it for up to 12 steps, towards 0.12 eV/Å. Atoms tagged 0 stayed where the potentials put them, and those tagged 2 moved as one body. The undoped stacks' and crystalline oxides' values were calculated beforehand in the DFT code, with the same PAW files. A threshold shift is the vacuum step of a blank, which is the same stack with a layer of HfO₂, less this stack's.", "check_against_measurements": "This method missed its check: for six elements, differences between mean shifts were 0.32 V off, where 0.25 was allowed and predicting no change gives 0.44. That supports a large change's direction, and not its size. The other quantities are unchecked. No measured shift was compared for Ga. No measured shift was compared for Na.", "limits": "There is no silicon channel, gate metal or fixed charge, and the layer was put at the interface by hand. The potentials have no explicit long-range electrostatics. PET-MAD's energies favour large dipoles more than r²SCAN's do, so it probably exaggerates differences between layers. The slab's free faces can set its gap. The melt's height is fixed by an assumed volume for each oxide, which the added thickness mostly repeats.", "note": "This is one small glass. Its step scatters from glass to glass by 0.6 to 1.2 V, depending on the layer, so only the mean of many is a prediction. A state's shares are as the DFT code divides it among the atoms, and another division would give other shares.", "zero_of_the_shifts": "The blank only adds HfO₂ to HfO₂, which should shift nothing, yet its vacuum step lies 0.26 ± 0.05 V from that of the stack with no layer, for an unknown cause. So the zero of these shifts is unsure by about that much, and those from the blank were mostly more negative than the measured ones.", "threshold_shift_of_all_cells_V": {"mean": -1.174, "standard_error": 0.081, "cells": 125, "mean_from_the_stack_with_no_layer": -0.91}, "r2SCAN": {"vacuum_step_hafnia_less_silica_eV": -0.722, "slab_gap_eV": 4.143, "highest_filled_state_shares": {"O": 0.95, "Si": 0.0, "Hf": 0.03, "Na": 0.01, "Ga": 0.01}, "lowest_empty_state_shares": {"O": 0.51, "Si": 0.03, "Hf": 0.4, "Na": 0.05, "Ga": 0.02}, "threshold_shift_V": -0.026, "largest_force_left_eV_per_angstrom": 0.113, "dopants": {"Ga": {"effective_coordination_number": 3.9, "oxygen_bond_angstrom": 1.866, "share_of_its_oxygens_on_Si": 0.25, "share_of_its_oxygens_on_Hf": 0.88}, "Na": {"effective_coordination_number": 3.85, "oxygen_bond_angstrom": 2.356, "share_of_its_oxygens_on_Si": 0.54, "share_of_its_oxygens_on_Hf": 0.71}}, "Si_O_Si_bridges": 43, "oxygens_on_one_Si": 11, "O_O_bonds": 0}, "structure_from_the_learned_potentials": {"cell_angstrom": [10.5, 10.5, 28.0], "elements": "O Si Si O Si Si O O O O O O O O Si Si O Si O O Si O Si O O O O O O O O O Si Si Si Si O Si O O O O O O O O O Si Si Si O O Si O Si Si Si O O Si O Si O O O O O O O O Si O O O O Hf O Hf Hf O O Hf O O Hf O O O O O O O O O Hf O O O O Hf Hf O Hf Hf Hf O O Hf O Hf O O Hf Hf Hf O Hf O Hf Hf O Hf O O O O O O O O O O O O Hf O O Hf O O Hf Hf O O O O Na Na O Na O Ga Na Na O Na Ga O", "tags": "00111101010010011110101010000111100000111001111110000100010111100000100121211221211121122222111212121221122221222221121211111112212111122221121211111111111111", "positions_angstrom": [[3.792, 8.636, 7.583], [7.759, 6.128, 5.85], [9.386, 1.161, 9.377], [5.948, 0.548, 13.493], [0.068, 8.718, 8.85], [1.94, 9.436, 10.99], [2.529, 9.743, 5.654], [4.006, 5.22, 9.752], [0.84, 8.974, 7.457], [9.62, 7.375, 8.932], [9.82, 1.981, 7.986], [0.315, 0.647, 5.966], [1.16, 8.426, 9.988], [5.934, 2.507, 5.56], [5.158, 8.145, 8.324], [4.975, 0.542, 12.174], [6.818, 8.482, 12.057], [3.23, 1.067, 9.035], [3.681, 1.517, 12.464], [5.305, 6.587, 7.942], [0.974, 9.2, 13.124], [7.894, 6.068, 7.461], [4.817, 5.324, 11.165], [7.062, 10.428, 5.514], [6.556, 3.17, 9.538], [6.581, 5.103, 5.402], [7.075, 1.338, 7.712], [5.059, 8.904, 5.276], [7.426, 7.683, 5.441], [5.249, 8.392, 9.885], [4.465, 9.496, 12.088], [5.612, 1.024, 10.749], [7.472, 4.122, 10.469], [0.003, 4.905, 5.989], [1.467, 10.311, 6.739], [2.9, 5.617, 5.783], [6.392, 8.9, 7.582], [5.436, 4.038, 5.867], [4.2, 4.023, 11.917], [4.607, 6.791, 11.819], [8.231, 3.427, 11.682], [0.161, 3.307, 5.836], [8.515, 2.015, 5.663], [6.427, 5.27, 10.96], [1.68, 3.225, 12.097], [10.232, 2.024, 10.441], [2.94, 2.403, 9.987], [9.028, 1.272, 14.981], [6.317, 1.554, 9.201], [7.073, 1.446, 6.093], [10.377, 5.223, 7.588], [4.625, 1.343, 8.291], [3.629, 8.592, 5.947], [8.711, 4.976, 9.7], [6.535, 8.962, 5.943], [9.963, 1.967, 6.366], [4.356, 5.309, 8.207], [0.912, 10.363, 11.916], [9.2, 5.596, 5.268], [3.123, 2.808, 11.599], [2.937, 10.315, 10.063], [5.318, 8.239, 11.507], [9.8, 10.084, 9.202], [1.372, 5.433, 5.315], [4.016, 4.548, 5.196], [2.956, 5.472, 7.408], [5.168, 4.098, 7.482], [2.117, 0.875, 7.812], [8.9, 10.165, 14.842], [3.246, 7.139, 5.375], [9.157, 5.873, 8.441], [10.121, 8.362, 13.352], [4.255, 7.438, 22.804], [4.53, 3.642, 19.023], [0.757, 10.252, 22.759], [7.514, 8.216, 17.463], [4.194, 6.353, 18.966], [0.757, 3.633, 21.269], [4.257, 8.884, 21.282], [9.569, 9.256, 17.388], [6.009, 5.048, 20.788], [7.194, 8.313, 14.103], [7.906, 1.498, 18.09], [0.367, 6.824, 15.566], [4.256, 3.632, 21.271], [7.536, 1.87, 15.358], [6.552, 9.447, 15.947], [6.009, 10.298, 20.798], [0.756, 4.998, 22.744], [7.754, 10.252, 22.759], [7.759, 4.999, 22.744], [2.507, 5.046, 20.788], [7.802, 4.024, 19.042], [8.069, 6.61, 18.573], [7.991, 3.259, 17.069], [7.754, 2.194, 22.8], [1.351, 9.68, 14.638], [7.754, 7.439, 22.803], [6.081, 4.085, 17.099], [6.006, 6.294, 22.374], [9.314, 5.762, 14.716], [4.254, 2.192, 22.802], [0.757, 8.886, 21.284], [9.254, 0.25, 18.717], [5.942, 5.586, 15.473], [2.507, 2.518, 20.987], [9.507, 7.771, 20.993], [7.756, 8.885, 21.283], [9.505, 10.298, 20.803], [5.902, 5.345, 18.739], [6.006, 7.771, 20.991], [2.506, 10.299, 20.8], [9.506, 6.293, 22.374], [9.505, 1.051, 22.383], [2.506, 6.294, 22.374], [8.088, 6.614, 13.458], [0.798, 2.859, 17.486], [0.756, 2.194, 22.799], [9.756, 5.506, 18.806], [6.006, 1.047, 22.381], [6.044, 6.738, 17.103], [10.178, 3.065, 12.268], [2.181, 8.426, 12.286], [4.246, 4.589, 15.404], [2.356, 2.247, 16.467], [10.273, 4.656, 13.439], [7.692, 9.288, 19.151], [9.505, 2.519, 20.989], [4.26, 10.25, 22.756], [7.758, 4.647, 15.369], [4.257, 4.998, 22.745], [8.417, 7.596, 15.703], [0.441, 1.209, 18.541], [9.751, 4.399, 17.061], [10.263, 8.704, 15.56], [9.507, 5.046, 20.787], [6.004, 2.519, 20.988], [7.755, 3.633, 21.27], [2.507, 7.772, 20.992], [9.57, 1.724, 13.524], [3.999, 3.309, 16.983], [2.506, 1.049, 22.382], [0.864, 6.636, 18.903], [0.756, 7.438, 22.803], [5.636, 7.253, 14.432], [2.34, 4.52, 17.505], [7.785, 1.06, 12.115], [8.863, 7.31, 11.504], [9.86, 2.007, 16.161], [2.86, 0.891, 14.845], [4.898, 1.522, 16.448], [6.11, 0.667, 15.435], [1.037, 3.341, 8.94], [5.81, 1.25, 18.952], [7.854, 1.035, 9.878], [2.245, 5.621, 15.324], [2.477, 5.721, 18.932], [0.546, 3.856, 19.246]]}, "structure_after_r2SCAN": {"cell_angstrom": [10.5, 10.5, 28.0], "elements": "O Si Si O Si Si O O O O O O O O Si Si O Si O O Si O Si O O O O O O O O O Si Si Si Si O Si O O O O O O O O O Si Si Si O O Si O Si Si Si O O Si O Si O O O O O O O O Si O O O O Hf O Hf Hf O O Hf O O Hf O O O O O O O O O Hf O O O O Hf Hf O Hf Hf Hf O O Hf O Hf O O Hf Hf Hf O Hf O Hf Hf O Hf O O O O O O O O O O O O Hf O O Hf O O Hf Hf O O O O Na Na O Na O Ga Na Na O Na Ga O", "tags": "00111101010010011110101010000111100000111001111110000100010111100000100121211221211121122222111212121221122221222221121211111112212111122221121211111111111111", "positions_angstrom": [[3.792, 8.636, 7.583], [7.759, 6.128, 5.85], [9.357, 1.143, 9.366], [5.858, 0.52, 13.415], [0.067, 8.723, 8.85], [1.937, 9.453, 11.023], [2.529, 9.743, 5.654], [3.995, 5.174, 9.74], [0.84, 8.974, 7.457], [9.631, 7.369, 8.928], [9.82, 1.981, 7.986], [0.315, 0.647, 5.966], [1.135, 8.46, 10.012], [5.934, 2.507, 5.56], [5.158, 8.145, 8.324], [4.892, 0.502, 12.116], [6.79, 8.419, 12.002], [3.226, 1.06, 9.033], [3.597, 1.47, 12.398], [5.305, 6.587, 7.942], [0.904, 9.224, 13.132], [7.894, 6.068, 7.461], [4.792, 5.282, 11.155], [7.062, 10.428, 5.514], [6.556, 3.157, 9.561], [6.581, 5.103, 5.402], [7.075, 1.338, 7.712], [5.059, 8.904, 5.276], [7.426, 7.683, 5.441], [5.232, 8.395, 9.874], [4.402, 9.444, 12.05], [5.566, 0.988, 10.711], [7.474, 4.118, 10.481], [0.003, 4.905, 5.989], [1.467, 10.311, 6.739], [2.9, 5.617, 5.783], [6.392, 8.9, 7.582], [5.436, 4.038, 5.867], [4.176, 3.981, 11.904], [4.534, 6.762, 11.754], [8.268, 3.436, 11.688], [0.161, 3.307, 5.836], [8.515, 2.015, 5.663], [6.406, 5.236, 10.991], [1.632, 3.265, 12.048], [10.214, 1.977, 10.439], [2.913, 2.398, 9.966], [8.88, 1.126, 14.904], [6.293, 1.545, 9.194], [7.073, 1.446, 6.093], [10.377, 5.223, 7.588], [4.625, 1.343, 8.291], [3.629, 8.592, 5.947], [8.696, 4.97, 9.687], [6.535, 8.962, 5.943], [9.963, 1.967, 6.366], [4.356, 5.309, 8.207], [0.96, 10.426, 11.955], [9.2, 5.596, 5.268], [3.073, 2.79, 11.579], [2.93, 10.304, 10.054], [5.278, 8.197, 11.484], [9.762, 10.07, 9.169], [1.372, 5.433, 5.315], [4.016, 4.548, 5.196], [2.956, 5.472, 7.408], [5.168, 4.098, 7.482], [2.117, 0.875, 7.812], [8.74, 10.022, 14.885], [3.246, 7.139, 5.375], [9.157, 5.873, 8.441], [10.002, 8.465, 13.276], [3.938, 7.302, 22.654], [4.224, 3.508, 18.894], [0.44, 10.117, 22.609], [7.253, 8.068, 17.335], [3.878, 6.209, 18.792], [0.44, 3.497, 21.119], [3.94, 8.748, 21.132], [9.408, 9.072, 17.36], [5.692, 4.912, 20.637], [7.22, 8.123, 14.002], [7.658, 1.353, 17.886], [0.248, 6.688, 15.429], [3.939, 3.496, 21.121], [7.392, 1.759, 15.214], [6.376, 9.283, 15.805], [5.691, 10.162, 20.647], [0.439, 4.862, 22.594], [7.437, 10.116, 22.608], [7.442, 4.863, 22.594], [2.19, 4.911, 20.638], [7.531, 3.86, 18.897], [7.691, 6.452, 18.521], [7.691, 3.16, 16.933], [7.437, 2.058, 22.65], [1.253, 9.586, 14.682], [7.437, 7.303, 22.652], [5.798, 4.0, 16.999], [5.688, 6.158, 22.224], [9.167, 5.537, 14.78], [3.937, 2.056, 22.652], [0.44, 8.75, 21.134], [8.982, 0.109, 18.582], [5.637, 5.439, 15.36], [2.19, 2.382, 20.837], [9.19, 7.636, 20.842], [7.439, 8.75, 21.133], [9.188, 10.162, 20.652], [5.623, 5.283, 18.612], [5.688, 7.635, 20.841], [2.188, 10.163, 20.65], [9.188, 6.157, 22.224], [9.188, 0.915, 22.233], [2.189, 6.158, 22.224], [8.239, 6.511, 13.357], [0.567, 2.696, 17.381], [0.439, 2.059, 22.648], [9.437, 5.383, 18.676], [5.688, 0.911, 22.231], [5.756, 6.653, 16.954], [10.148, 2.924, 12.314], [2.101, 8.412, 12.31], [3.958, 4.413, 15.27], [2.172, 1.97, 16.527], [10.265, 4.344, 13.689], [7.373, 9.18, 18.984], [9.188, 2.383, 20.838], [3.943, 10.114, 22.606], [7.427, 4.531, 15.198], [3.94, 4.862, 22.594], [8.304, 7.416, 15.689], [0.15, 1.092, 18.472], [9.42, 4.353, 16.876], [10.154, 8.553, 15.536], [9.19, 4.911, 20.636], [5.687, 2.383, 20.838], [7.438, 3.498, 21.119], [2.19, 7.637, 20.842], [9.455, 1.498, 13.432], [3.748, 3.161, 16.892], [2.189, 0.913, 22.232], [0.554, 6.493, 18.746], [0.439, 7.303, 22.653], [5.657, 7.043, 14.214], [2.044, 4.348, 17.337], [7.644, 1.071, 12.076], [8.957, 7.391, 11.457], [9.707, 1.919, 16.031], [2.898, 0.522, 15.089], [4.764, 1.392, 16.336], [5.996, 0.534, 15.335], [0.995, 3.351, 9.027], [5.56, 1.063, 18.781], [7.825, 1.012, 9.866], [1.863, 5.168, 14.86], [2.163, 5.57, 18.757], [0.216, 3.751, 19.088]]}, "run_times": ["melt and quench of 2 cells with the learned potential PET-MAD, 64 runs (158 atoms): 2,685 to 6,241 s each on 4 vCPUs (AMD EPYC, Intel Xeon).", "r²SCAN relaxation, 125 runs (158 atoms): 138 to 780 s each on 16 vCPUs (AMD EPYC, Intel Xeon).", "HSE06 single point, 4 runs (158 atoms): 514 to 1,085 s each on 16 vCPUs (AMD EPYC, Intel Xeon)."]}